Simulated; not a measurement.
{"formula": "C6H3Cl2OTl", "space_group": "P2_1/c", "property": "point defect", "of": {"defect": "Cl vacancy", "site_is_one_of": [["Cl", "4e", 0.2097, 0.7068, 0.2471], ["Cl", "4e", 0.282, 0.5021, 0.1583]]}, "method": {"name": "r²SCAN+rVV10 supercell at one k-point, searched from several starting structures in PBEsol, corrected for its size, and set against HSE06's band edges", "program": "VASP 6.6.1, with our DFT code for the band edges and the permittivity, and pydefect 0.10.1 for the correction", "known_error": "Seven anion vacancies' levels were 0.6 eV from measured ones on average; formation energies were 0.5 eV off for Schottky and Frenkel pairs, nearly all in halides, and a like calculation of neutral oxygen vacancies was 0.8 eV off."}, "notes": ["Charges from +3 to −1 were calculated, in a supercell of 156 atoms whose images lie 10.6 Å apart. There, at one mean-value k-point, away from Γ, VASP relaxed twelve defect structures with PBEsol, and then, with r²SCAN+rVV10, the best at each charge that the defect held. A relaxation stops, often at its first step in the second functional, once it is predicted to gain under 4 meV more in the first or 8 meV in the second, and that gain is counted. One that runs out of steps may have up to 50 meV left. The size correction (after Kumagai and Oba) uses a static permittivity taken as 4.3 to 5.6 by axis. In our DFT code's perturbation theory with r²SCAN a polar vibration is too near zero in frequency to fix the permittivity, and that vibration is taken as real and very soft.", "Only the nearest neighbours are listed, so longer bonds may be left out.", "The remaining notes are on the crystal's structure and ground state.", "The gap in r²SCAN+rVV10 is typically 20 to 30% too narrow, by our tests.", "With spin–orbit coupling a gap in r²SCAN+rVV10 is usually too narrow, so it needn't be nearer the real one than the gap without."], "caution": "Some of these results are doubtful; see the notes after them.", "values": {"stable_charges": null, "transition_levels": null, "formation_energy_with_fermi_level_at_valence_band_top_eV": null, "formation_energy_with_fermi_level_in_mid_gap_eV": null}, "structure": {"cell": {"a": 3.808, "b": 19.86, "c": 9.657, "beta": 94.3}, "sites": [["Tl", "4e", 0.24, 0.0747, 0.0988], ["H", "4e", 0.1439, 0.6797, 0.5725], ["H", "4e", 0.2098, 0.1124, 0.4858], ["H", "4e", 0.4064, 0.2311, 0.5197], ["C", "4e", 0.2848, 0.6643, 0.6691], ["C", "4e", 0.3582, 0.7107, 0.7741], ["C", "4e", 0.3549, 0.1275, 0.5816], ["C", "4e", 0.3863, 0.5963, 0.6866], ["C", "4e", 0.4293, 0.0803, 0.6851], ["C", "4e", 0.4622, 0.194, 0.6004], ["O", "4e", 0.3197, 0.5519, 0.5871], ["Cl", "4e", 0.2097, 0.7068, 0.2471], ["Cl", "4e", 0.282, 0.5021, 0.1583]], "relaxed_in": "r²SCAN+rVV10", "starting_structure": "a measured one from the Crystallography Open Database"}, "ground_state": {"method": "r²SCAN+rVV10", "program": "our DFT code", "energy_above_hull_meV_per_atom": 339, "magnetic_order": "none"}, "notes_on_the_results": {"notes": ["The band edges are HSE06's, by our DFT code, 3.8 eV apart. Aligned by the mean electrostatic potential, HSE06's valence-band top lies 0.34 eV below r²SCAN+rVV10's, and its conduction-band bottom 0.28 eV above r²SCAN+rVV10's, whose gap is 3.16 eV with the supercell's settings. These values leave out spin–orbit coupling, which narrows the ground state's gap by 0.20 eV. Unless it is said below, a deep level stays put while those edges move, so its depth changes by that edge's shift.", "The defect's levels aren't settled, since the perfect crystal itself may gain by the distortion that the defect sets off.", "What follows is what came out all the same, and none of it is settled. As the Fermi level rises through the gap, the defect's charge goes from +1 to 0, then −1. (+1/0) lies 0.38 eV above the valence-band top and 3.40 eV below the conduction-band bottom. (0/−1) lies 1.57 eV above the valence-band top and 2.21 eV below the conduction-band bottom.", "At a charge of +1, one H atom nearby moves 2.8 Å towards the site, and then has 1 C at 1.09 Å, while one other H atom moves 2.8 Å towards the site. At a charge of 0, with one unpaired electron and 59% of the atoms' spin on one C, one H atom nearby moves 2.3 Å towards the site, and then has 1 C at 1.09 Å, while one other H atom moves 2.3 Å towards the site. At a charge of −1, one H atom nearby moves 2.1 Å towards the site, and then has 1 C at 1.09 Å, while one other H atom moves 2.1 Å towards the site.", "Formation energy, not settled: 1.78 eV with the Fermi level in mid-gap (1.72 eV at the valence-band top and −0.11 eV at the conduction-band bottom), with a chemical potential, counted from the element at 0 K, of −1.20 eV for Cl, in equilibrium with Cl₂ gas at 1000 K and 1 bar, solid (H₃O)Cl from the Materials Project and solid (H₃O)Cl·2H₂O from the Materials Project. By these energies the crystal can't form from Cl₂, H₂ and O₂ at 1000 K and 1 bar (−1.20 eV for Cl, −0.71 eV for H and −1.10 eV for O), so, of the growths that its competing phases allow, the one that needs the least of those gases is taken, whether or not it is the best. Under the conditions that favour it least, it costs 0.24 eV more. Where the energy is below zero, the defect would form until it had moved the Fermi level. These energies put the crystal 339 meV per atom above its competing phases of other formulas, so it is taken as level with them, which narrows the chemical potentials' range or fixes them.", "At a charge of 0 the defect can capture an electron from the conduction-band bottom, which frees 2.21 eV. Its luminescence isn't settled, since its levels aren't, so these numbers are only for information. The atoms then move, by 11.3 amu^½ Å in mass-weighted distance, and give 0.85 eV to phonons, so the emission peaks at 1.36 eV. Of that relaxation, 0.14 eV is the correction for the cell's size, mostly for the ions' polarisation beyond it. The motion and its forces are only those within the cell. By the forces that set off that motion, the phonons' mean energy is 75 meV, and so the Huang–Rhys factor is 11. That makes the band 0.59 eV wide at half its height in the cold, and 0.63 eV at 300 K. The two states' parabolas cross 0.55 eV up, which is the classical barrier to capture without light. Any error in HSE06's gap passes into these energies.", "It didn't settle on every site, so a lower one may have been missed."]}, "run_times": {"this_property": ["Our DFT code, r²SCAN single point, 2 runs (52 atoms): 10 s (16 k-points) and 22 s (54 k-points) on 16 vCPUs (AMD EPYC).", "Our DFT code, r²SCAN single point with band energies, 4 runs (52 atoms): from 15 s (28 k-points, bands at 4 k-points) to 24 s (16 k-points, bands at 48 k-points) on 16 vCPUs (AMD EPYC), summing to 81 s.", "Our DFT code, HSE06 single point with band energies (52 atoms, 10 k-points, bands at 5 k-points): 3.8 min on 32 vCPUs (AMD EPYC).", "Our DFT code, r²SCAN DFPT Γ-point phonons, permittivity and Born charges with their ground state (52 atoms, 16 k-points, further k-points of its own for the field's response): 4.2 min on 16 vCPUs (AMD EPYC).", "pydefect, finite-size charge corrections, 14 runs: 2 to 4 s each on 4 vCPUs, summing to 43 s.", "Its runs, timed or not, include those on the perfect crystal, and any on an element, but not those behind its hull of competing phases."]}}